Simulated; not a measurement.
{"formula": "LaAlO3", "space_group": "R-3c", "property": "a dopant's or impurity's charge states, levels and formation energy", "of": {"defect": "Sb on Al's site"}, "series": ["Guests on Al's site in LaAlO3 (R-3c)", "Sb on Al's site in different crystals"], "results": {"r²SCAN": {"method": {"name": "r²SCAN supercell at one k-point, searched from several starting structures in PBEsol, corrected for its size, and set against HSE06's band edges", "program": "VASP 6.6.1 for the supercells and the alignment of the band edges, and our DFT code for the host's permittivities, gap in HSE06 and competing phases, with our own scripts for the search, the relaxations and the size correction", "known_error": "As it's run here, against 16 measured levels of s and p elements on a site (12 in Si or Ge), this method was 0.09 eV off on average, or 7% of the gap (34% at worst), where guessing mid-gap is 31% off. That passed our mark. It gave no value for 2 more. The tests of the method as it's run here weren't blind: the calculation, and our rules for which values count, were refined after results on those cases had been seen, though nothing was fitted to them. Formation energies were checked only for 8 interstitial 3d metals in Si, and were 0.43 eV (16%) from measured ones on average, and mostly too low.", "formation_energies": "They are VASP's, all raised by 0.01 eV, which is our DFT code's difference from it on single points at a charge of +2, each with its own elements. That is because VASP's PAW files here are lighter. At a charge of +1 the shifted energy still lies about 0.11 eV below our DFT code's."}, "values": {"host_band_gap_in_HSE06_eV": 5.32, "stable_charges": null, "transition_levels": [{"charges": "+2/+1", "above_valence_band_eV": null, "below_conduction_band_eV": null}, {"charges": "+1/0", "above_valence_band_eV": null, "below_conduction_band_eV": null}], "formation_energy_with_fermi_level_at_valence_band_top_eV": {"+2": -4.29, "+1": null, "0": 4.82}, "formation_energy_with_fermi_level_in_mid_gap_eV": 1.03, "growth_for_these_energies": {"favours_the_defect": "most", "chemical_potentials_from_elements_at_0_K_eV": {"Sb": 0.0, "Al": -4.82}, "in_equilibrium_with": ["elemental Sb", "solid La₃Sb₅O₁₂ from the Materials Project", "solid La₃SbO₇ from the Materials Project"]}, "unpaired_electrons": {"+2": 0, "+1": 1, "0": 0}}, "bader_charges": {"method": "Bader's partition of r²SCAN's density in our DFT code, on VASP's structures and spins, in units of e. They are usually much smaller than formal charges.", "by_the_cell's_charge": {"+2": {"guest": 3.16, "atom_that_it_replaces": 2.6, "nearest_neighbours": [{"element": "O", "count": 6, "mean_charge": -1.46, "in_the_perfect_crystal": -1.58}]}, "0": {"guest": 2.05, "atom_that_it_replaces": 2.6, "nearest_neighbours": [{"element": "O", "count": 6, "mean_charge": -1.47, "in_the_perfect_crystal": -1.58}]}}}, "second_code": {"method": "Our DFT code repeated the stable states in r²SCAN as single points on VASP's structures and spins, with its own PAW files and its own energies of the elements. It then searched each for a lower electronic state, with the spin free and the atoms held. The structures, the band edges, any change in a larger supercell and any hydrogen-like estimate are taken from the first calculation, so those aren't checked. For a localised carrier only the closed shell at its structure was repeated, since its energy is taken from that.", "formation_energy_from_the_elements_in_mid_gap": {"VASP_eV": 5.84, "dft_eV": 5.85, "difference_as_percent": 0.1}, "search_by_charge": {"+2": "It found no state more than 0.05 eV lower.", "0": "It found no state more than 0.05 eV lower."}}}, "HSE06": {"method": {"name": "HSE06 supercell at one k-point, with the atoms relaxed from where r²SCAN left them after a search in PBEsol, and corrected for its size", "program": "Our DFT code, after the semilocal runs in VASP 6.6.1, with our own scripts for the search, the relaxations and the size correction", "known_error": "As it's run here, against 18 measured levels of s and p elements on a site (13 in Si or Ge), this method was 0.08 eV off on average, or 9% of the gap (36% at worst), and mostly too high, where guessing mid-gap is 32% off. That passed our mark. The tests of the method as it's run here weren't blind: the calculation, and our rules for which values count, were refined after results on those cases had been seen, though nothing was fitted to them."}, "values": {"host_band_gap_eV": 5.48, "stable_charges": [2, 0], "further_charges_may_be_stable": true, "transition_levels": [{"charges": "+2/0", "above_valence_band_eV": 4.54, "below_conduction_band_eV": 0.94}]}}, "DD-RSH-CAM": {"method": {"name": "DD-RSH-CAM supercell at one k-point, with the atoms relaxed from where r²SCAN left them after a search in PBEsol, and corrected for its size", "program": "Our DFT code, after the semilocal runs in VASP 6.6.1, with our own scripts for the search, the relaxations and the size correction", "known_error": "As it's run here, against 16 measured levels of s and p elements on a site (13 in Si or Ge), this method was 0.10 eV off on average, or 10% of the gap (42% at worst), and mostly too high, where guessing mid-gap is 31% off. That passed our mark. It gave no value for 2 more. The tests of the method as it's run here weren't blind: the calculation, and our rules for which values count, were refined after results on those cases had been seen, though nothing was fitted to them."}, "values": {"host_band_gap_eV": 6.42, "stable_charges": [2, 0], "further_charges_may_be_stable": true, "transition_levels": [{"charges": "+2/0", "above_valence_band_eV": 5.35, "below_conduction_band_eV": 1.07}]}}}, "agreement": "The functionals HSE06 and DD-RSH-CAM agree that this defect can turn positive (a donor level), and that it is stable at a charge of +2 and 0. A level counts here however deep it is, and needn't dope the crystal. Further charges may be stable in each. The defect has no settled list of charges in r²SCAN. The one level that can be compared is (+2/0): HSE06 and DD-RSH-CAM put it 83% and 83% of the way up their gaps, and differ by under 1% of the gap. Levels that aren't settled in r²SCAN are left out of this comparison, and may differ more. These results aren't independent: the hybrids start from r²SCAN's structures and spins, or from each other's, and try no other charge, and r²SCAN takes HSE06's band edges.", "formation_energy_from_the_elements_in_mid_gap": {"about": "The guest comes from its element at 0 K, and any atom that it replaces returns to its own, so no compound limits their chemical potentials. The Fermi level is in the middle of HSE06's gap, and each method has its own lowest charge there. The elements have r²SCAN's structures and magnetic orders in each method, but for weak moments and moves worth under 0.05 eV, and any change that r²SCAN found in a larger supercell is added in each. Unless it's noted otherwise, the r²SCAN and rev-vdW-DF2 values are VASP's, shifted by our DFT code's difference from it on single points in r²SCAN. The HSE06 value comes from the same code and supercells as its levels, with no dispersion forces. The rev-vdW-DF2 value comes from single points in VASP on r²SCAN's structures and spins, at each charge within 0.5 eV of the lowest in r²SCAN. HSE06's and rev-vdW-DF2's formation energies haven't been checked against measurements.", "r²SCAN": {"program": "VASP, shifted towards our DFT code", "charge": 2, "energy_eV": 5.85}, "HSE06": {"program": "our DFT code", "charge": 2, "energy_eV": 5.9, "by_charge_with_fermi_level_at_valence_band_top_eV": {"+2": 0.42, "0": 9.5}}, "rev-vdW-DF2": {"program": "VASP, shifted towards our DFT code", "charge": 2, "energy_eV": 6.25}, "agreement": {"on_the_sign": "they agree", "spread_eV": 0.4, "spread_as_percent_of_the_mean_size": 7}}, "explaining_quantities": {"about": "These are for the first supercell, and the charges that came out stable, except those whose energy is only an estimate. Each functional relaxes from the last one's structure, and stops once it's predicted to gain under 8 meV more (16 in r²SCAN, after its first step), so distances may be a few hundredths of an Å off its own minimum, or still the last one's. One k-point can split bonds that should be equal, by as much as 6% for a soft centre in a narrow gap, and so a splitting of that size doesn't show a real distortion. A guest's move off its site may be false too. Orbitals are Kohn–Sham ones at the supercell's one k-point, which misses the band edges, and count from that functional's own valence-band top with no correction for the cell's charge, so they aren't transition levels. The nearest atoms needn't all be bonded.", "host_band_edges_on_r²SCAN's_structure_with_the_mean_potentials_aligned": {"r²SCAN": {"valence_band_top_eV": 0.0, "conduction_band_bottom_eV": 4.39}, "HSE06": {"valence_band_top_eV": -0.78, "conduction_band_bottom_eV": 4.54}}, "host_static_permittivity_in_r²SCAN_principal_values": [26.1, 26.1, 29.2], "r²SCAN": {"moments_and_shares": "within VASP's atomic spheres", "nearest_atoms_of_the_replaced_atom_Å": {"O": [1.9, 1.9, 1.9, 1.9, 1.9, 1.9]}, "by_charge": {"+2": {"is_settled": false, "nearest_atoms_Å": {"O": [1.94, 1.94, 1.94, 1.94, 1.94, 1.94]}, "guest_off_its_site_Å": 0.0, "largest_move_of_a_host_atom_Å": 0.13, "the_cell's_moment_μB": 0, "highest_filled_orbital": {"eV": -0.11, "percent_on_the_guest": 0}, "lowest_empty_orbital": {"eV": 4.76, "percent_on_the_guest": 0}}, "+1": {"is_settled": false, "nearest_atoms_Å": {"O": [2.04, 2.04, 2.04, 2.04, 2.04, 2.05]}, "guest_off_its_site_Å": 0.0, "largest_move_of_a_host_atom_Å": 0.2, "percent_of_the_trapped_carrier_on_the_guest": 35}, "0": {"is_settled": false, "nearest_atoms_Å": {"O": [2.08, 2.08, 2.09, 2.15, 2.16, 2.16]}, "guest_off_its_site_Å": 0.18, "largest_move_of_a_host_atom_Å": 0.55, "the_cell's_moment_μB": 0, "highest_filled_orbital": {"eV": 2.73, "percent_on_the_guest": 27}, "lowest_empty_orbital": {"eV": 4.87, "percent_on_the_guest": 1}}}}, "HSE06": {"moments_and_shares": "Hirshfeld's and Voronoi's, in our DFT code", "nearest_atoms_of_the_replaced_atom_Å": {"O": [1.9, 1.9, 1.91, 1.91, 1.91, 1.91]}, "by_charge": {"+2": {"nearest_atoms_Å": {"O": [1.94, 1.94, 1.94, 1.94, 1.94, 1.94]}, "guest_off_its_site_Å": 0.0, "largest_move_of_a_host_atom_Å": 0.14, "the_cell's_moment_μB": 0, "highest_filled_orbital": {"eV": -0.11, "percent_on_the_guest": 0}, "lowest_empty_orbital": {"eV": 5.94, "percent_on_the_guest": 0}}, "0": {"nearest_atoms_Å": {"O": [2.08, 2.08, 2.09, 2.16, 2.17, 2.17]}, "guest_off_its_site_Å": 0.17, "largest_move_of_a_host_atom_Å": 0.56, "the_cell's_moment_μB": 0, "highest_filled_orbital": {"eV": 2.92, "percent_on_the_guest": 27}, "lowest_empty_orbital": {"eV": 6.05, "percent_on_the_guest": 1}}}}, "DD-RSH-CAM": {"moments_and_shares": "Hirshfeld's and Voronoi's, in our DFT code", "nearest_atoms_of_the_replaced_atom_Å": {"O": [1.9, 1.9, 1.9, 1.9, 1.91, 1.91]}, "by_charge": {"+2": {"nearest_atoms_Å": {"O": [1.93, 1.93, 1.93, 1.93, 1.93, 1.93]}, "guest_off_its_site_Å": 0.0, "largest_move_of_a_host_atom_Å": 0.13, "the_cell's_moment_μB": 0, "highest_filled_orbital": {"eV": -0.12, "percent_on_the_guest": 0}, "lowest_empty_orbital": {"eV": 6.94, "percent_on_the_guest": 0}}, "0": {"nearest_atoms_Å": {"O": [2.07, 2.07, 2.07, 2.16, 2.17, 2.18]}, "guest_off_its_site_Å": 0.16, "largest_move_of_a_host_atom_Å": 0.55, "the_cell's_moment_μB": 0, "highest_filled_orbital": {"eV": 3.27, "percent_on_the_guest": 29}, "lowest_empty_orbital": {"eV": 7.09, "percent_on_the_guest": 1}}}}}, "structure": {"host": {"relaxed_in": "r²SCAN", "relaxed_by": "our DFT code", "cell": {"a": 5.369, "c": 13.111}, "sites": [["La", "6a", 0, 0, 0.25], ["Al", "6b", 0, 0, 0], ["O", "18e", 0.47, 0, 0.25]], "starting_structure": "a measured one from the Crystallography Open Database"}, "defect_in_r²SCAN": {"supercell_vectors_Å": [[-5.369, 3.1, 8.74], [-5.369, -3.1, -8.74], [0.0, -6.199, 8.74]], "the_16_nearest_atoms_from_the_guest_by_charge_Å": {"+2, not settled": [["O", 1.48, 0.56, -1.12], ["O", 1.24, -0.99, 1.11], ["O", -1.48, -0.56, 1.12], ["O", 0.25, 1.58, 1.1], ["O", -1.24, 0.99, -1.11], ["O", -0.26, -1.58, -1.1], ["La", 0.0, 0.0, 3.38], ["La", 0.0, 0.0, -3.38], ["La", 2.8, 1.6, 1.12], ["La", 2.78, -1.62, -1.12], ["La", -2.8, -1.6, -1.13], ["La", -0.02, -3.22, 1.13], ["La", -2.79, 1.62, 1.12], ["La", 0.02, 3.22, -1.13], ["Al", 0.0, 3.13, 2.2], ["Al", 0.0, -3.13, -2.21]], "+1, not settled": [["O", 1.29, -1.08, 1.16], ["O", -1.29, 1.08, -1.16], ["O", -0.32, -1.67, -1.14], ["O", 1.57, 0.55, -1.18], ["O", -1.58, -0.55, 1.18], ["O", 0.31, 1.67, 1.14], ["La", 0.0, 0.0, -3.35], ["La", 0.0, 0.01, 3.35], ["La", 0.01, 3.19, -1.11], ["La", -0.02, -3.2, 1.11], ["La", -2.79, -1.58, -1.11], ["La", 2.78, 1.59, 1.11], ["La", -2.77, 1.62, 1.11], ["La", 2.78, -1.62, -1.11], ["Al", -0.01, -3.14, -2.21], ["Al", -2.72, -1.56, 2.22]], "0, not settled": [["O", -1.49, -0.54, 1.35], ["O", 1.22, -1.03, 1.34], ["O", 0.28, 1.57, 1.34], ["O", -1.49, 1.36, -0.74], ["O", -0.48, -1.96, -0.75], ["O", 1.94, 0.59, -0.74], ["La", -0.01, 0.0, -3.2], ["La", 2.78, -1.61, -0.92], ["La", 0.0, 3.22, -0.92], ["La", -2.8, -1.59, -0.92], ["La", 2.75, 1.58, 1.28], ["La", -0.02, -3.18, 1.29], ["La", -2.76, 1.6, 1.28], ["La", 0.0, 0.01, 3.46], ["Al", -0.03, -3.17, -2.01], ["Al", 2.76, 1.57, -2.01]]}}}, "notes": {"on all the methods": ["Charges from +2 to 0 were calculated, in a supercell of 80 atoms whose images lie 10.7 Å apart. There, at one mean-value k-point, away from Γ, VASP relaxed 26 defect structures with PBEsol, and then, with r²SCAN, the best at each charge that the defect held. A relaxation stops, often at its first step in the second functional, once it is predicted to gain under 4 meV more in the first or 8 meV in the second (16 after its first step), and that gain is counted. One that runs out of steps may have up to 50 meV left. The size correction (after Kumagai and Oba) uses a static permittivity of 26 to 29 by axis. Of the structures in PBEsol, 16 began from random distortions, at charges of +2 and 0. Where PBEsol left other forms near the best there, the lowest few were relaxed in r²SCAN too. That stage found no clearly lower state that is counted.", "With r²SCAN, VASP also ran the states that are stable or nearly so in a larger supercell, of 200 atoms whose images lie 14.2 Å apart, but not every run there finished and came to rest. So they all keep the first cell's energies.", "Much of the conduction-band bottom lies on La, whose 4f levels r²SCAN misplaces, so the defect's levels are less sure than usual. No run was made at a negative charge, since the search stops where PBEsol shows no level of the defect's own for more electrons, so such a state isn't ruled out.", "Only the nearest neighbours are listed, so longer bonds may be left out.", "Every value leaves out spin–orbit coupling, which in r²SCAN hardly changes the host's gap.", "The host was relaxed with its symmetry kept. On a coarser k-mesh that both codes took, VASP's gap with the supercell's PAW files differs from our DFT code's in HSE06 by +0.005 eV (+0.1%), and in DD-RSH-CAM by +0.012 eV (+0.2%).", "DD-RSH-CAM's share of exact exchange comes from the electronic permittivity in r²SCAN, and wasn't made self-consistent. Fitted to the screening in the random-phase approximation on r²SCAN's bands, its inverse range is 1.53 Å⁻¹.", "The search can still miss a lower structure. In 91 settled defects of a random sample, twelve further random starting structures at each charge that they held lowered the least energy at some Fermi level by over 0.1 eV in 11, in r²SCAN's first supercell. The median of those falls was 0.4 eV (17% of the gap), and the largest 1.9 eV. Counting unstable charges too, 27 of 424 states fell by over 0.1 eV. This record's values include no such further random structures.", "To scale any error here, 0.1 eV is 1.9% of this crystal's gap in HSE06. The tests and other runs of ours that the methods' notes cite mostly used earlier builds of the programs."], "on r²SCAN": ["Aligned by the mean electrostatic potential, HSE06's valence-band top lies 0.78 eV below r²SCAN's, and its conduction-band bottom 0.14 eV above r²SCAN's, whose gap is 4.39 eV with the supercell's settings. Unless it is said below, a deep level stays put while those edges move, so its depth changes by that edge's shift.", "The charges' crossing (+2/0) lies 4.56 eV above the valence-band top.", "At a charge of +2, it has 6 O at 1.94 Å, where Al had 6 O at 1.90 Å. At a charge of 0, it has 6 O at 2.08 to 2.16 Å, where Al had 6 O at 1.90 Å. At a charge of +1 the defect has the localised electron. 35% of its orbital is on one Sb, with 53% in all on six O nearby. The Sb's 6 bonds to O, of 1.94 Å, lengthen by 0.10 Å.", "The following capture's numbers are only for information, and aren't settled, since the energy of one of its two charges isn't. At a charge of +1 the defect can capture a hole from the valence-band top, which frees 4.21 eV. The atoms then move, by 1.8 amu^½ Å in mass-weighted distance, and give 1.53 eV to phonons, so the emission peaks at 2.67 eV. Of that relaxation, 0.41 eV is the correction for the cell's size, mostly for the ions' polarisation beyond it. The motion and its forces are only those within the cell. By the forces that set off that motion, the phonons' mean energy is 86 meV, and so the Huang–Rhys factor is 18. That makes the band 0.86 eV wide at half its height in the cold, and 0.89 eV at 300 K. The two states' parabolas cross 1.2 eV up, which is the classical barrier to capture without light. Any error in HSE06's gap passes into these energies.", "At a charge of +1 the electron is loosely trapped. In our tests such ones came out up to 1.1 eV deeper than in HSE06, so that charge's energy and levels aren't settled.", "These numbers aren't settled, and are only for information. The charges that came out stable are +2, +1 and 0. With the Fermi level at the valence-band top, the formation energy came out at −0.08 eV at a charge of +1. A localised carrier's energy is from an orbital of the distorted cell without it, and moves with its band edge from r²SCAN to HSE06. Counted from the valence-band top, the runs put the level (+2/+1) at 4.21 eV and the level (+1/0) at 4.91 eV.", "O₂ is taken as no richer than at 1000 K and 1 bar, and all else is at 0 K. With the Fermi level less than 2.15 eV above the valence-band top its energy is below zero, so it would form until it had pushed the Fermi level back.", "HSE06 often makes so wide a gap too narrow, by a few tenths of an eV or, in the widest, by over 2 eV, so levels may lie further from one edge or both than is given, and one just inside the true gap may be missed. The edges' error also passes into the formation energies of charged states, and of those with a shallow or localised carrier.", "The chemical potentials rest on energies at 0 K in r²SCAN, by our DFT code, of the elements, the host and any competing phases, each relaxed within its symmetry and searched for lower magnetic states in small cells. Those phases were picked from lists of known and predicted crystals by earlier calculations and learned potentials' estimates, so one may have been missed. Unmeasured cells that seem to be only the host with a little of the guest weren't counted.", "The potentials depend on a compound of which our lists have no measured structure. If it isn't really so stable, the defect would usually cost less."], "on HSE06": ["Our DFT code then relaxed the perfect cell and four of the defect's structures in HSE06, on the same lattice. The perfect cell's atoms moved by up to 0.03 Å, which gained 0.03 eV, and the defect's structures were given the same moves beforehand. The valence-band top and the gap of 5.48 eV are HSE06's by our DFT code for the crystal's own cell, whose atoms were relaxed likewise, but on a k-mesh and with its symmetry kept. That widened the gap by 0.16 eV.", "At each structure's end our DFT code searched for a lower electronic state, with the net spin free. The atoms were held in that search, so it can miss a state that is lower only once they have moved. For the states that count it found none more than 0.03 eV lower.", "As the Fermi level rises through the gap, the defect's charge goes from +2 to 0. (+2/0) lies 4.54 eV above the valence-band top and 0.94 eV below the conduction-band bottom. It takes more than one electron at once (negative U), and there the charge +1 lies 0.46 eV higher. No negative state was found to be stable in the gap.", "Counting from the valence-band top, the study from r²SCAN's energies, in HSE06's gap of 5.32 eV on r²SCAN's structure, has (+2/+1) at 4.21 eV; (+1/0) unsettled at 4.90 eV. That study's energy at a charge of +1 isn't plain r²SCAN's, whose self-interaction tends to spread a carrier. The trapped electron's energy is taken from its orbital, as calculated in the same structure without that carrier. Not all of that study's levels are settled.", "At a charge of +2, it has 6 O at 1.94 Å, where Al had 6 O at 1.91 Å. At a charge of 0, it has 6 O at 2.08 to 2.17 Å, where Al had 6 O at 1.91 Å.", "The defect's own relaxation in HSE06 gained 0.01 eV at +2, 0.01 eV at +1 and 0.02 eV at 0. With self-interaction taken out, the study in r²SCAN traps an electron 1.11 eV from the conduction-band bottom, at a charge of +1. Methods can differ by half an eV or more on such a carrier, even on one structure.", "The following capture's numbers are only for information, and aren't settled, since one of its two states isn't counted as stable. At a charge of 0 the defect can capture a hole from the valence-band top, which frees 4.08 eV. The atoms then move, by 4.1 amu^½ Å in mass-weighted distance, and give 1.51 eV to phonons, so the emission peaks at 2.57 eV. Of that relaxation, 0.37 eV is the correction for the cell's size, mostly for the ions' polarisation beyond it. The motion and its forces are only those within the cell. By the forces that set off that motion, the phonons' mean energy is 62 meV, and so the Huang–Rhys factor is 24. That makes the band 0.72 eV wide at half its height in the cold, and 0.79 eV at 300 K. The two states' parabolas cross 1.1 eV up, which is the classical barrier to capture without light. Any error in HSE06's gap passes into these energies. This capture is at the level (+1/0), 4.08 eV above the valence-band top and 1.39 eV below the conduction-band bottom. That isn't among the levels above, since the state at a charge of +1 misses being stable by 0.46 eV where it comes nearest. In that state, with one unpaired electron and 31% of the atoms' spin on one Sb, it has 6 O at 2.04 Å, where Al had 6 O at 1.91 Å.", "HSE06 often makes so wide a gap too narrow, by a few tenths of an eV or, in the widest, by over 2 eV, so levels may lie further from one edge or both than is given, and one just inside the true gap may be missed."], "on DD-RSH-CAM": ["Our DFT code then relaxed the perfect cell and four of the defect's structures in DD-RSH-CAM, on the same lattice. The perfect cell's atoms moved by up to 0.02 Å, which gained 0.02 eV, and the defect's structures were given the same moves beforehand. The valence-band top and the gap of 6.42 eV are DD-RSH-CAM's by our DFT code for the crystal's own cell, whose atoms were relaxed likewise, but on a k-mesh and with its symmetry kept. That widened the gap by 0.10 eV. DD-RSH-CAM's share of exact exchange falls from 100% at short range to 23% at long range, which is the inverse of the crystal's electronic permittivity, and is half way between at 0.3 Å.", "At each structure's end our DFT code searched for a lower electronic state, with the net spin free. The atoms were held in that search, so it can miss a state that is lower only once they have moved. For the states that count it found none more than 0.03 eV lower.", "As the Fermi level rises through the gap, the defect's charge goes from +2 to 0. (+2/0) lies 5.35 eV above the valence-band top and 1.07 eV below the conduction-band bottom. It takes more than one electron at once (negative U), and there the charge +1 lies 0.49 eV higher. No negative state was found to be stable in the gap.", "Counting from the valence-band top, the study from r²SCAN's energies, in HSE06's gap of 5.3 eV, has (+2/+1) at 4.21 eV; (+1/0) unsettled at 4.90 eV. That puts (+2/+1) 1.11 eV below HSE06's conduction-band bottom. That study's energy at a charge of +1 isn't plain r²SCAN's, whose self-interaction tends to spread a carrier. The trapped electron's energy is taken from its orbital, as calculated in the same structure without that carrier. Not all of that study's levels are settled.", "At a charge of +2, it has 6 O at 1.93 Å, where Al had 6 O at 1.90 Å. At a charge of 0, it has 6 O at 2.07 to 2.18 Å, where Al had 6 O at 1.90 Å.", "The defect's own relaxation in DD-RSH-CAM gained 0.02 eV at +2, 0.02 eV at +1 and 0.03 eV at 0. With self-interaction taken out, the study in r²SCAN traps an electron 1.11 eV from the conduction-band bottom, at a charge of +1. Methods can differ by half an eV or more on such a carrier, even on one structure.", "The following capture's numbers are only for information, and aren't settled, since one of its two states isn't counted as stable. At a charge of 0 the defect can capture a hole from the valence-band top, which frees 4.86 eV. The atoms then move, by 4.1 amu^½ Å in mass-weighted distance, and give 1.49 eV to phonons, so the emission peaks at 3.37 eV. Of that relaxation, 0.37 eV is the correction for the cell's size, mostly for the ions' polarisation beyond it. The motion and its forces are only those within the cell. By the forces that set off that motion, the phonons' mean energy is 64 meV, and so the Huang–Rhys factor is 23. That makes the band 0.73 eV wide at half its height in the cold, and 0.79 eV at 300 K. The two states' parabolas cross 1.9 eV up, which is the classical barrier to capture without light. Any error in DD-RSH-CAM's gap passes into these energies. This capture is at the level (+1/0), 4.86 eV above the valence-band top and 1.56 eV below the conduction-band bottom. That isn't among the levels above, since the state at a charge of +1 misses being stable by 0.49 eV where it comes nearest. In that state, with one unpaired electron and 31% of the atoms' spin on one Sb, it has 6 O at 2.04 Å, where Al had 6 O at 1.90 Å.", "In our tests on oxides of Zn, Cd or main-group metals, DD-RSH-CAM's gap was usually wider than the measured one, in nine of them by 0.7 eV on average. So this gap may be too wide, and levels may lie nearer one edge or both than is given."]}, "run_times": ["HSE06 single point, with a search for lower states, in our DFT code (80 atoms): 240 s on 8 vCPUs (AMD EPYC).", "HSE06 relaxation, with a search for lower states, in our DFT code (80 atoms): 300 s on 8 vCPUs (AMD EPYC).", "HSE06 band edges of the host in our DFT code (10 atoms): 9 s on 16 vCPUs (AMD EPYC).", "HSE06 relaxation of the host's own cell in our DFT code (10 atoms): 35 s on 8 vCPUs (Intel Xeon).", "HSE06 band edges of the host in our DFT code (10 atoms): 36 s on 8 vCPUs (Intel Xeon).", "HSE06 relaxation, with a search for lower states, in our DFT code, 4 runs (80 atoms): 16 to 23 s each on one H100.", "DD-RSH-CAM single point, with a search for lower states, in our DFT code (80 atoms): 349 s on 8 vCPUs (AMD EPYC).", "DD-RSH-CAM relaxation, with a search for lower states, in our DFT code (80 atoms): 354 s on 8 vCPUs (AMD EPYC).", "DD-RSH-CAM band edges of the host in our DFT code (10 atoms): 19 s on 16 vCPUs (AMD EPYC).", "DD-RSH-CAM relaxation of the host's own cell in our DFT code (10 atoms): 54 s on 8 vCPUs (Intel Xeon).", "DD-RSH-CAM band edges of the host in our DFT code (10 atoms): 38 s on 8 vCPUs (AMD EPYC).", "DD-RSH-CAM relaxation, with a search for lower states, in our DFT code, 4 runs (80 atoms): 27 to 30 s each on one H100.", "HSE06 single point, with a search for lower states, in our DFT code (80 atoms): 15 s on one H100.", "DD-RSH-CAM single point, with a search for lower states, in our DFT code (80 atoms): 20 s on one H100.", "HSE06 single point of a reference in our DFT code, 2 runs (1 to 2 atoms): 11 to 36 s each on 8 vCPUs (AMD EPYC).", "r²SCAN single point, with a search for lower states, in our DFT code, 4 runs (80 atoms): 42 to 70 s each on 8 vCPUs (AMD EPYC, Intel Xeon).", "r²SCAN single point of a reference in our DFT code, 2 runs (1 to 2 atoms): 3 to 5 s each on 8 vCPUs (AMD EPYC)."]}